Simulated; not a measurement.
{"formula": "Cu2NiSi", "space_group": "I-4m2", "property": "electric field gradients and quadrupole couplings", "method": {"name": "r²SCAN", "program": "our DFT code", "known_error": "In our tests on 74 crystals, 83 quadrupole couplings of various elements lay typically 10% from the measured ones, and within 25% four times in five, though small ones can be far off."}, "notes": ["The gradients are for atoms at rest. Vzz is the tensor's principal value of largest size. A coupling is the size of eQVzz/h, for the isotope's tabulated quadrupole moment Q (Stone, IAEA, INDC(NDS)-0833, 2021). A site's number counts its element's sites in the structure's order.", "The gradient at Ni is less sure than the known error says. In our repeats of gradients over 0.3 × 10²¹ V/m² that passed our other checks, our DFT code's and VASP's sizes differed by over a quarter at 17 of 48 sites of Ni and 12 of 44 of Ir, against 4% of all others."], "caution": "Some of these results are doubtful; see the notes after them.", "structure": {"cell": {"a": 3.605, "c": 6.852}, "sites": [["Cu", "2a", 0, 0, 0], ["Cu", "2c", 0, 0.5, 0.25], ["Ni", "2b", 0, 0, 0.5], ["Si", "2d", 0, 0.5, 0.75]], "relaxed_in": "r²SCAN", "starting_structure": "a calculated one from the Alexandria database"}, "values": {"sites": {"Cu1": {"Vzz_1e21_V_per_m2": 2.91, "asymmetry": 0.0, "Vzz_axis": "along c", "isotope": "63Cu", "quadrupole_coupling_size_MHz": 15.5, "highest_NQR_line_MHz": 7.73}, "Cu2": {"Vzz_1e21_V_per_m2": -2.79, "asymmetry": 0.0, "Vzz_axis": "along c", "isotope": "63Cu", "quadrupole_coupling_size_MHz": 14.8, "highest_NQR_line_MHz": 7.41}, "Ni": {"Vzz_1e21_V_per_m2": 1.75, "asymmetry": 0.0, "isotope": "61Ni", "quadrupole_coupling_size_MHz": 6.84, "highest_NQR_line_MHz": 3.42}, "Si": {"Vzz_1e21_V_per_m2": -0.43, "asymmetry": 0.0}}}, "ground_state": {"method": "r²SCAN", "program": "our DFT code", "energy_above_hull_meV_per_atom": 70, "magnetic_order": "none"}, "notes_on_the_results": {"notes": ["By Löwdin's projections, Cu1's d orbitals hold 9.72 electrons, and dxy + dx²−y² − (dxz + dyz)/2 − dz² is +0.02, with z along the axis of Vzz; Cu2's d orbitals hold 9.72 electrons, and dxy + dx²−y² − (dxz + dyz)/2 − dz² is −0.05, with z along the axis of Vzz. These counts move charge from anions to cations, so they compare only between sites with like neighbours, and to about 0.03 electron. A positive imbalance makes Vzz more positive, but uneven p orbitals, which aren't counted, often outweigh it.", "At Ni and Si, a coarser mesh of k-points may change the gradient by up to a quarter, or by 0.04 × 10²¹ V/m² where it is small."]}, "run_times": {"this_property": ["Our DFT code, r²SCAN single point with electric field gradients (4 atoms, 23,328 k-points): 33 s on 16 vCPUs (AMD EPYC).", "Our DFT code, r²SCAN single point with electric field gradients (4 atoms, 9,216 k-points): 46 s on 4 vCPUs (AMD EPYC).", "Our DFT code, r²SCAN single point (4 atoms, 4,800 k-points): 32 s on 4 vCPUs (AMD EPYC).", "Together these used 14 vCPU-minutes."]}}